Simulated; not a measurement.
{"series": "Ions by the loss of I from AsIₙ, in the gas", "what_changes": "the number of I ligands, n", "about": "These values are gathered from the members' own records, and the series may have further members that aren't given here. A pair of members is compared in the methods that have both. The methods disagree on it if two put it in opposite orders, each by more than any stated margin, and it's otherwise too close to tell if one is within that margin. Signs are counted likewise. A percentage is null where the mean size is within the margin. Agreement between methods doesn't show that they're right.", "quantities": [{"quantity": "the threshold at 0 K of dissociative attachment, with the electron on what is lost, in eV", "methods_and_checks": ["A threshold is the least energy that an electron has to bring for the parts at rest, with no barrier or resonance calculated, and a negative one means that the step gives out energy. Single points in PySCF, in a triple-zeta basis with diffuse functions (quadruple zeta for CCSD(T)), on ωB97X-D3(BJ) structures, with a shared spin–orbit shift and, unless the value is vertical, zero-point energy. A member may never have been made. Each ion has the lowest form that any start reached. Other isomers weren't searched for, and may lie lower. Thresholds of attachment aren't checked against measurements."], "members": [{"member": "e⁻ + AsI → As + I⁻", "ωB97M-V": -0.93, "PBE0-D3(BJ)": -0.75, "r²SCAN-D4": -0.75, "B2GP-PLYP-D3(BJ)": -0.85, "CCSD(T)": -1.03}, {"member": "e⁻ + AsI2 → AsI + I⁻", "ωB97M-V": -1.05, "PBE0-D3(BJ)": -0.9, "r²SCAN-D4": -0.95, "B2GP-PLYP-D3(BJ)": -0.93, "CCSD(T)": -1.08}, {"member": "e⁻ + AsI3 → AsI2 + I⁻", "ωB97M-V": -1.17, "PBE0-D3(BJ)": -1.05, "r²SCAN-D4": -1.16, "B2GP-PLYP-D3(BJ)": -1.02, "CCSD(T)": -1.15}], "agreement": {"margin": 0.05, "all methods": {"on_each_member's_sign": {"agree": 3, "disagree": 0}, "on_each_pair's_order": {"agree": 2, "disagree": 0, "too_close_to_tell": 1}}, "PBE0-D3(BJ) against ωB97M-V": {"on_each_member's_sign": {"agree": 3, "disagree": 0}, "on_each_pair's_order": {"agree": 3, "disagree": 0}, "mean_difference": 0.15, "mean_absolute_difference_as_percent_of_the_mean_size": 14.3, "mean_absolute_difference_in_changes_between_members_as_percent_of_their_mean_size": 25.0}, "r²SCAN-D4 against ωB97M-V": {"on_each_member's_sign": {"agree": 3, "disagree": 0}, "on_each_pair's_order": {"agree": 3, "disagree": 0}, "mean_difference": 0.0967, "mean_absolute_difference_as_percent_of_the_mean_size": 9.2, "mean_absolute_difference_in_changes_between_members_as_percent_of_their_mean_size": 70.8}, "B2GP-PLYP-D3(BJ) against ωB97M-V": {"on_each_member's_sign": {"agree": 3, "disagree": 0}, "on_each_pair's_order": {"agree": 3, "disagree": 0}, "mean_difference": 0.117, "mean_absolute_difference_as_percent_of_the_mean_size": 11.1, "mean_absolute_difference_in_changes_between_members_as_percent_of_their_mean_size": 29.2}, "CCSD(T) against ωB97M-V": {"on_each_member's_sign": {"agree": 3, "disagree": 0}, "on_each_pair's_order": {"agree": 2, "disagree": 0, "too_close_to_tell": 1}, "mean_difference": -0.0367, "mean_absolute_difference_as_percent_of_the_mean_size": 4.8, "mean_absolute_difference_in_changes_between_members_as_percent_of_their_mean_size": 50.0}}}, {"quantity": "the threshold at 0 K of dissociative ionisation, in eV", "methods_and_checks": ["A threshold is the least energy that an electron has to bring for the parts at rest, with no barrier or resonance calculated, and a negative one means that the step gives out energy. Single points in PySCF, in a triple-zeta basis with diffuse functions (quadruple zeta for CCSD(T)), on ωB97X-D3(BJ) structures, with a shared spin–orbit shift and, unless the value is vertical, zero-point energy. A member may never have been made. Each ion has the lowest form that any start reached. Other isomers weren't searched for, and may lie lower. The check that follows covers only the members that are marked as within it. On 16 measured thresholds of dissociative ionisation (of halomethanes, three hydrides and three carbonyls), ωB97M-V is off by a mean of 0.25 eV (2.1%), which passes the limit of 3% that was set beforehand, as do its trends."], "members": [{"member": "e⁻ + AsI → As⁺ + I + 2 e⁻", "note": "One determinant may give only part of the spin–orbit lowering of the free As⁺, so thresholds that produce it may be too high.", "ωB97M-V": 11.61, "PBE0-D3(BJ)": 12.04, "r²SCAN-D4": 12.23, "B2GP-PLYP-D3(BJ)": 11.75, "CCSD(T)": 11.71}, {"member": "e⁻ + AsI2 → AsI⁺ + I + 2 e⁻", "ωB97M-V": 10.3, "PBE0-D3(BJ)": 10.53, "r²SCAN-D4": 10.54, "B2GP-PLYP-D3(BJ)": 10.34, "CCSD(T)": 10.24}, {"member": "e⁻ + AsI3 → AsI2⁺ + I + 2 e⁻", "ωB97M-V": 9.88, "PBE0-D3(BJ)": 9.97, "r²SCAN-D4": 9.87, "B2GP-PLYP-D3(BJ)": 9.86, "CCSD(T)": 9.79}], "agreement": {"margin": 0.05, "all methods": {"on_each_member's_sign": {"agree": 3, "disagree": 0}, "on_each_pair's_order": {"agree": 3, "disagree": 0}}, "PBE0-D3(BJ) against ωB97M-V": {"on_each_member's_sign": {"agree": 3, "disagree": 0}, "on_each_pair's_order": {"agree": 3, "disagree": 0}, "mean_difference": 0.25, "mean_absolute_difference_as_percent_of_the_mean_size": 2.4, "mean_absolute_difference_in_changes_between_members_as_percent_of_their_mean_size": 19.7}, "r²SCAN-D4 against ωB97M-V": {"on_each_member's_sign": {"agree": 3, "disagree": 0}, "on_each_pair's_order": {"agree": 3, "disagree": 0}, "mean_difference": 0.283, "mean_absolute_difference_as_percent_of_the_mean_size": 2.7, "mean_absolute_difference_in_changes_between_members_as_percent_of_their_mean_size": 36.4}, "B2GP-PLYP-D3(BJ) against ωB97M-V": {"on_each_member's_sign": {"agree": 3, "disagree": 0}, "on_each_pair's_order": {"agree": 3, "disagree": 0}, "mean_difference": 0.0533, "mean_absolute_difference_as_percent_of_the_mean_size": 0.6, "mean_absolute_difference_in_changes_between_members_as_percent_of_their_mean_size": 9.2}, "CCSD(T) against ωB97M-V": {"on_each_member's_sign": {"agree": 3, "disagree": 0}, "on_each_pair's_order": {"agree": 3, "disagree": 0}, "mean_difference": -0.0167, "mean_absolute_difference_as_percent_of_the_mean_size": 0.8, "mean_absolute_difference_in_changes_between_members_as_percent_of_their_mean_size": 11.0}}}, {"quantity": "the threshold at 0 K of dissociative attachment, with the electron on what remains, in eV", "methods_and_checks": ["A threshold is the least energy that an electron has to bring for the parts at rest, with no barrier or resonance calculated, and a negative one means that the step gives out energy. Single points in PySCF, in a triple-zeta basis with diffuse functions (quadruple zeta for CCSD(T)), on ωB97X-D3(BJ) structures, with a shared spin–orbit shift and, unless the value is vertical, zero-point energy. A member may never have been made. Each ion has the lowest form that any start reached. Other isomers weren't searched for, and may lie lower. Thresholds of attachment aren't checked against measurements."], "members": [{"member": "e⁻ + AsI → As⁻ + I", "ωB97M-V": 1.2, "PBE0-D3(BJ)": 1.43, "r²SCAN-D4": 1.4, "B2GP-PLYP-D3(BJ)": 1.36, "CCSD(T)": 1.2}, {"member": "e⁻ + AsI2 → AsI⁻ + I", "ωB97M-V": 0.35, "PBE0-D3(BJ)": 0.63, "r²SCAN-D4": 0.62, "B2GP-PLYP-D3(BJ)": 0.55, "CCSD(T)": 0.36}, {"member": "e⁻ + AsI3 → AsI2⁻ + I", "note": "The methods disagree on the spin of AsI2⁻: the triplet is lower in PBE0-D3(BJ) and r²SCAN-D4, by up to 0.12 eV. The relaxed AsI2⁻ is taken as the singlet in every method.", "ωB97M-V": -0.36, "PBE0-D3(BJ)": -0.07, "r²SCAN-D4": -0.08, "B2GP-PLYP-D3(BJ)": -0.12, "CCSD(T)": -0.34}], "agreement": {"margin": 0.05, "all methods": {"on_each_member's_sign": {"agree": 3, "disagree": 0}, "on_each_pair's_order": {"agree": 3, "disagree": 0}}, "PBE0-D3(BJ) against ωB97M-V": {"on_each_member's_sign": {"agree": 3, "disagree": 0}, "on_each_pair's_order": {"agree": 3, "disagree": 0}, "mean_difference": 0.267, "mean_absolute_difference_as_percent_of_the_mean_size": 41.9, "mean_absolute_difference_in_changes_between_members_as_percent_of_their_mean_size": 3.8}, "r²SCAN-D4 against ωB97M-V": {"on_each_member's_sign": {"agree": 3, "disagree": 0}, "on_each_pair's_order": {"agree": 3, "disagree": 0}, "mean_difference": 0.25, "mean_absolute_difference_as_percent_of_the_mean_size": 39.3, "mean_absolute_difference_in_changes_between_members_as_percent_of_their_mean_size": 5.1}, "B2GP-PLYP-D3(BJ) against ωB97M-V": {"on_each_member's_sign": {"agree": 3, "disagree": 0}, "on_each_pair's_order": {"agree": 3, "disagree": 0}, "mean_difference": 0.2, "mean_absolute_difference_as_percent_of_the_mean_size": 31.4, "mean_absolute_difference_in_changes_between_members_as_percent_of_their_mean_size": 5.1}, "CCSD(T) against ωB97M-V": {"on_each_member's_sign": {"agree": 3, "disagree": 0}, "on_each_pair's_order": {"agree": 3, "disagree": 0}, "mean_difference": 0.01, "mean_absolute_difference_as_percent_of_the_mean_size": 1.6, "mean_absolute_difference_in_changes_between_members_as_percent_of_their_mean_size": 1.3}}}]}